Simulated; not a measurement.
{"title": "HCl breaking the Si–O back bond of (*O)₃SiCl, on amorphous SiO₂ with 4.1 OH per nm², at site 1", "sort": "cleavage of a back bond", "process": "chemical etching, by neutral molecules or atoms in a vacuum, with no ions, light or solvent", "equation": "(*O)₃SiCl + HCl(g) → (*O)₂SiCl₂ + *OH", "notation": "A star marks an atom that is bound to the rest of the solid, a dot a dangling bond, and (g) one molecule or atom in the gas.", "surface": "amorphous SiO₂ with 4.1 OH per nm². On the reacting Si atom, Cl took the place of OH. The values are those of this slab's site 1 alone, and a glass's other sites can differ widely, even with the same formula.", "molecules": ["HCl, hydrogen chloride"], "series": [{"series": "A molecule breaks one of a surface atom's bonds (the proton's relay: none; the surface: amorphous SiO₂ with 4.1 OH per nm²; the site: 1; the bond: to *O (a back bond); the atom's end groups: Cl; the atom's bonds to the solid: 3)", "what_changes": "the etchant", "here": "HCl"}, {"series": "A molecule breaks one of a surface atom's bonds (the etchant: HCl; the surface: amorphous SiO₂ with 4.1 OH per nm²; the site: 1; the bond: to *O (a back bond); the atom's end groups: Cl; the atom's bonds to the solid: 3)", "what_changes": "the proton's relay", "here": "none"}, {"series": "A molecule breaks one of a surface atom's bonds (the etchant: HCl; the proton's relay: none; the surface: amorphous SiO₂ with 4.1 OH per nm²; the site: 1; the bond: to *O (a back bond); the atom's bonds to the solid: 3)", "what_changes": "the atom's end groups", "here": "Cl"}, {"series": "A molecule breaks one of a surface atom's bonds (the etchant: HCl; the proton's relay: none; the atom's end groups: Cl; the atom's bonds to the solid: 3; the kind of bond: one to the solid)", "what_changes": "the surface and its site, and where an atom has unlike bonds the one that breaks", "here": "amorphous SiO₂ with 4.1 OH per nm²; site 1; (*O)₃SiCl; bond to *O (a back bond)"}, {"series": "A molecule breaks one of a surface atom's bonds (the etchant: HCl; the proton's relay: none; the surface: amorphous SiO₂ with 4.1 OH per nm²; the site: 1; the atom's end groups at first: Cl; the kind of bond: one to the solid; the earlier steps' gas: HCl)", "what_changes": "the number of earlier steps on that atom", "here": "0, (*O)₃SiCl, bond to *O (a back bond)"}, {"series": "A molecule breaks one of a surface atom's bonds (the etchant: HX; the proton's relay: none; the surface: amorphous SiO₂ with 4.1 OH per nm²; the site: 1; the bond: to *O (a back bond); the atom's end groups: X; the atom's bonds to the solid: 3)", "what_changes": "the halogen X", "here": "Cl"}], "method": {"slab": "The slab was cut from a glass that the learned potential PET-MAD-S 1.6 quenched from the melt, and that r²SCAN+rVV10 relaxed to zero stress. Its lower part is held, and the cut bonds there are capped with H or OH. That potential chose which silanols to condense, and annealed the top, and r²SCAN+rVV10 then chose among several forms. For this record DFT relaxed all but the 34 held atoms of the slab's 100 (Si₂₉H₁₁O₅₉Cl), in a periodic cell of 12.05 by 12.04 Å at 91° (1.45 nm²) that is 25 Å high. The cell's sides and the held atoms' places were set beforehand, with our DFT code, another plane-wave PAW code.", "dft": "Plane-wave PAW DFT in VASP 6.6.1, with a cutoff of 500 eV, the Γ point alone, Gaussian smearing of 0.01 eV and a dipole correction. Each gas is one molecule in a box, at the same cutoff. The PAW datasets are VASP's Cl_h, H_GW, O_GW_new and Si, whose projectors are applied in real space on slabs. Structures were converged on r²SCAN+rVV10's own forces, to 0.03 eV/Å unless a doubt says otherwise, by our optimiser, in which a learned potential only chooses the next point. Each energy is then a single point from a fresh start, with its total moment held at a whole number. Where a closed shell on a slab had orbitals that polarise easily, or a narrow gap, a start with opposed moments was tried too, and a triplet if that won, if the gap was narrow or, in r²SCAN+rVV10, if one atom had filled and empty levels close together. A molecule with a small gap was tried at other total moments. Other methods began from r²SCAN+rVV10's moments, and on a slab kept an open shell's total. The lowest state is given, and that search can miss a lower one. The values in HSE06-D3(BJ), rev-vdW-DF2 and RPBE are such single points on r²SCAN+rVV10's structures, and not those methods' own minima or saddles. RPBE has no dispersion term, so can put a state that dispersion binds, as it does a large adsorbed molecule, far too high. Short launches in RPBE start each run, seed its spins, and print the charges of r²SCAN+rVV10's orbitals, which they then hold still. Their energies and forces, of which VASP can warn, aren't used. HSE06's exact exchange is on VASP's coarser grid (PRECFOCK = Fast), which by an estimate puts about 1% of such cases off by 0.02 to 0.05 eV, or over 10% of a small value.", "search": "Paths were searched with the potential PET-MAD (PET-MAD-S 1.6, learned from r²SCAN without spin), with D3(BJ) added. From 3 choices of reacting atoms it relaxed 164 poses with the bonds half made, tried to climb from 14 of them to saddles, and drove the bonds from 16 other starts, and found 24 paths, repeats included. 3 of the lowest paths were then tried in DFT. The record gives one that runs downhill from the gas if there is one, and otherwise the lowest, preferring those without side reactions. Each saddle has a negative curvature in DFT, and was followed down on both sides. A lower path, or another reaction altogether, may exist. Any barrier between the gas and the path's start wasn't searched for in DFT. Beside those counts, a second search from 28 new starts, with another learned potential, offered DFT no further path. The lowest product was also sought by a second search, from new starts.", "clusters": "A value “on a cluster” is the slab's in HSE06-D3(BJ), plus the named method's less HSE06-D3(BJ)'s on H6Cl2O3Si2, which is cut from each structure around the reacting atoms, with H on its 5 cut bonds. A gas is its own cluster. Those runs are PySCF's, all-electron and scalar-relativistic (X2C), with density fitting and no counterpoise correction. The functionals are in x2c-TZVPPall with added diffuse functions, and the VV10 and rVV10 terms are evaluated on densities that were converged without them. CCSD(T) is on restricted Hartree–Fock orbitals in x2c-TZVPPall, with a frozen core, and without the empty natural orbitals that MP2 and HSE06 hardly fill. MP2 adds those orbitals and the step to x2c-QZVPPall with diffuse functions, without extrapolating. Whatever the cluster leaves out, such as most of a molecule's binding by dispersion, stays the hybrid's. As a test of the cut, the change from r²SCAN+rVV10 to HSE06-D3(BJ) in the barrier differs by 0.00 eV between cluster and slab, or 0% of that value. In six steps of deposition, ωB97M-V's values on a cluster lay a mean 0.07 eV (6%) from its values on the whole slab in our DFT code, mostly binding more, and 0.19 eV (25%) for one adsorption.", "zero_point_terms": "They are harmonic, from the vibrations of 8 atoms at and around the reacting bonds, with all the others held. DFT's are from central differences of 0.03 Å, which soften the turning of an X–H, so that a free H₂'s or HF's reads up to about 200i cm⁻¹. "}, "known_errors": ["Where 17 saddles from the same search were set against experiments, mostly for small molecules on silicon and metals, r²SCAN+rVV10's energy from the gas was off by 0.38 eV on average (70% of their mean size), and too low in 16. Against seven measured activation energies of eliminations from silanes, halodisilanes and germanes in the gas, r²SCAN+rVV10 with zero-point terms was off by 0.18 eV on average (8%), and missed our mark on the changes between like reactions (0.28 eV off, or about 100% of their mean size). On those molecules ωB97M-V (7%) and CCSD(T) (5%) met our marks. The highest step of one atom's removal didn't predict the measured activation energies of eight whole etches of Si and SiO₂, and missed our mark. Three of those, all by halogens or their atoms, had a stage for which no path to a stable product was found, and the other five were off by 0.8 eV on average (about 80%). These checks, and any counts of repeated searches, are from calculations in our DFT code, another code. The quickest 26 of 28 steps that were searched afresh in both codes had the same sort of outcome, though in one a search found only a part of the path. Their r²SCAN+rVV10 barriers and other energies differed by a mean 0.018 eV (under 2%), and by at most 0.05 eV but for two reaction energies (0.13 and 0.28 eV), whose searches probably found different products. The other 2 weren't compared.", "In a random 44 steps with a whole barrier, a harder search from another seed moved that by a mean 0.04 eV (3%), and lowered no highest saddle by over 0.05 eV, but in two it found only a barrier 0.3 or 0.5 eV (5 or 48%) higher. Of eight with a partial or stray path, it lowered one by 1.05 eV (75% of those barriers' mean). Of 11 with no barrier, it gave a saddle in one. ", "Energies are electronic ones, extrapolated to no smearing, with no zero-point, thermal or entropy terms and no spin–orbit coupling. They hold for this slab and coverage, and the slab's size wasn't varied for this case."], "doubts": ["This is one patch of 1.5 nm² of one glass, whose sites differ from each other and from other patches'. It has strained small rings, and hollows about 5 Å deep."], "reacting_bonds": {"mechanism_searched": "The reacting Si atom gains Cl, and the O atom from which it parts gains H.", "site_and_mechanism": "directly", "bonds_to_form": ["Si74–Cl101", "O63–H102"], "bonds_to_break": ["Cl101–H102", "Si74–O63"]}, "outcome": "One saddle was found on the path.", "values": [{"quantity": "barrier", "definition": "The energy of the saddle less that of the adsorbed complex. The path itself starts 0.08 eV above the latter, and no barrier between those two was calculated.", "eV": {"r²SCAN+rVV10": 1.32, "CCSD(T) on a cluster": 1.55, "HSE06-D3(BJ)": 1.34, "rev-vdW-DF2": 1.24, "RPBE": 1.41, "ωB97M-V on a cluster": 1.42}, "agreement": "The slab's 3 methods with dispersion span 0.10 eV, or 8% of r²SCAN+rVV10's value.", "zero_point_term_to_add_eV": {"r²SCAN+rVV10": 0.02}}, {"quantity": "saddle's energy from the gas", "definition": "The energy of the saddle less that of the reactants apart. It's negative where the saddle lies below the gas's level.", "eV": {"r²SCAN+rVV10": 0.86, "CCSD(T) on a cluster": 1.1, "HSE06-D3(BJ)": 0.88, "rev-vdW-DF2": 0.8, "RPBE": 1.3, "ωB97M-V on a cluster": 0.97}, "agreement": "The slab's 3 methods with dispersion agree on the sign, and span 0.08 eV, or 9% of r²SCAN+rVV10's value. RPBE, without dispersion, has the same sign as r²SCAN+rVV10.", "zero_point_term_to_add_eV": {"r²SCAN+rVV10": 0.08}}, {"quantity": "reverse barrier", "definition": "The energy of the saddle less that of the path's end.", "eV": {"r²SCAN+rVV10": 1.49, "CCSD(T) on a cluster": 1.63, "HSE06-D3(BJ)": 1.54, "rev-vdW-DF2": 1.42, "RPBE": 1.9, "ωB97M-V on a cluster": 1.55}, "agreement": "The slab's 3 methods with dispersion span 0.12 eV, or 8% of r²SCAN+rVV10's value.", "zero_point_term_to_add_eV": {"r²SCAN+rVV10": -0.04}}, {"quantity": "adsorption energy", "definition": "The energy of the adsorbed complex less that of the reactants apart. It's negative where the gas binds, before it reacts. Only places near the reacting sites were searched.", "eV": {"r²SCAN+rVV10": -0.46, "CCSD(T) on a cluster": -0.44, "HSE06-D3(BJ)": -0.46, "rev-vdW-DF2": -0.43, "RPBE": -0.12, "ωB97M-V on a cluster": -0.45}, "agreement": "The slab's 3 methods with dispersion agree on the sign, and span 0.03 eV, or 7% of r²SCAN+rVV10's value. RPBE, without dispersion, has the same sign as r²SCAN+rVV10.", "zero_point_term_to_add_eV": {"r²SCAN+rVV10": 0.05}}, {"quantity": "reaction energy", "definition": "The energy of the path's end less that of the reactants apart. It's negative where the step releases energy. The product is the minimum in which this path ends, and may not be the lowest.", "eV": {"r²SCAN+rVV10": -0.63, "CCSD(T) on a cluster": -0.53, "HSE06-D3(BJ)": -0.66, "rev-vdW-DF2": -0.62, "RPBE": -0.6, "ωB97M-V on a cluster": -0.58}, "agreement": "The slab's 3 methods with dispersion agree on the sign, and span 0.04 eV, or 6% of r²SCAN+rVV10's value. RPBE, without dispersion, has the same sign as r²SCAN+rVV10.", "zero_point_term_to_add_eV": {"r²SCAN+rVV10": 0.12}}, {"quantity": "reaction energy to the lowest product found", "definition": "The same equation's energy, to the lowest product of a separate search over sites and conformers, which a learned potential proposed and DFT relaxed. No path to that product was calculated. This case's series take this value. Its route or site: directly. In it O63 is bonded to H102 and Si48; Si74 is bonded to O78, O77, Cl100 and Cl101; Cl101 is bonded to Si74; H102 is bonded to O63.", "eV": {"r²SCAN+rVV10": -0.99, "HSE06-D3(BJ)": -1.07, "rev-vdW-DF2": -1.01, "RPBE": -1.14}, "agreement": "The slab's 3 methods with dispersion agree on the sign, and span 0.08 eV, or 8% of r²SCAN+rVV10's value. RPBE, without dispersion, has the same sign as r²SCAN+rVV10."}], "rate_constants": {"about": "log₁₀ of rates in s⁻¹ over one saddle at one site, by harmonic transition-state theory. Each takes its method's energies, and r²SCAN+rVV10's quantum vibrations of the atoms that the zero-point terms cover, with those under 50 cm⁻¹ raised to that. The spread is that of the methods with dispersion. It isn't the whole error, since tunnelling, other paths, anharmonic motion and the other atoms' entropy are left out. None is given where a barrier is too low for the theory, or from a molecule that the method binds by under 3kT. They haven't been checked against measurements, and aren't rates of growth or etching.", "tables": [{"of": "From the gas over the saddle. It's for a free site and an ideal gas at 1 Torr, and holds while adsorbed molecules mostly desorb again. None is given where they would mostly fill the site.", "rates": [{"celsius": 25, "log10_per_second": {"r²SCAN+rVV10": -13.6, "CCSD(T) on a cluster": -17.6, "HSE06-D3(BJ)": -13.9, "rev-vdW-DF2": -12.6, "RPBE": -20.9, "ωB97M-V on a cluster": -15.4}, "spread_in_decades": 5.0}, {"celsius": 250, "log10_per_second": {"r²SCAN+rVV10": -6.9, "CCSD(T) on a cluster": -9.2, "HSE06-D3(BJ)": -7.1, "rev-vdW-DF2": -6.3, "RPBE": -11.0, "ωB97M-V on a cluster": -7.9}, "spread_in_decades": 2.9}, {"celsius": 600, "log10_per_second": {"r²SCAN+rVV10": -3.2, "CCSD(T) on a cluster": -4.6, "HSE06-D3(BJ)": -3.3, "rev-vdW-DF2": -2.9, "RPBE": -5.7, "ωB97M-V on a cluster": -3.8}, "spread_in_decades": 1.7}]}, {"of": "From the adsorbed complex over the saddle. The molecule can desorb instead, so this doesn't rank gases by how readily they react.", "rates": [{"celsius": 25, "log10_per_second": {"r²SCAN+rVV10": -10.9, "CCSD(T) on a cluster": -14.7, "HSE06-D3(BJ)": -11.3, "rev-vdW-DF2": -9.5, "RPBE": null, "ωB97M-V on a cluster": -12.6}, "spread_in_decades": 5.2}, {"celsius": 250, "log10_per_second": {"r²SCAN+rVV10": -1.2, "CCSD(T) on a cluster": -3.4, "HSE06-D3(BJ)": -1.4, "rev-vdW-DF2": -0.4, "RPBE": null, "ωB97M-V on a cluster": -2.2}, "spread_in_decades": 3.0}, {"celsius": 600, "log10_per_second": {"r²SCAN+rVV10": 3.9, "CCSD(T) on a cluster": 2.6, "HSE06-D3(BJ)": 3.8, "rev-vdW-DF2": 4.4, "RPBE": null, "ωB97M-V on a cluster": 3.4}, "spread_in_decades": 1.8}]}, {"of": "Backwards from the path's end over the saddle.", "rates": [{"celsius": 25, "log10_per_second": {"r²SCAN+rVV10": -12.8, "CCSD(T) on a cluster": -15.1, "HSE06-D3(BJ)": -13.6, "rev-vdW-DF2": -11.6, "RPBE": -19.7, "ωB97M-V on a cluster": -13.8}, "spread_in_decades": 3.5}, {"celsius": 250, "log10_per_second": {"r²SCAN+rVV10": -2.4, "CCSD(T) on a cluster": -3.7, "HSE06-D3(BJ)": -2.8, "rev-vdW-DF2": -1.6, "RPBE": -6.3, "ωB97M-V on a cluster": -2.9}, "spread_in_decades": 2.1}, {"celsius": 600, "log10_per_second": {"r²SCAN+rVV10": 3.2, "CCSD(T) on a cluster": 2.4, "HSE06-D3(BJ)": 2.9, "rev-vdW-DF2": 3.6, "RPBE": 0.8, "ωB97M-V on a cluster": 2.8}, "spread_in_decades": 1.2}]}]}, "notes": ["The search met a form of the surface 0.04 eV below the one that it began from, and energies count from the lower. A state that doesn't share that form may be too high by about as much."], "states": {"about": "All of these are r²SCAN+rVV10's, unless a key names another method. An atom's number is its place in the cell, and a bonded neighbour is any atom within about 1.3 times the sum of the covalent radii, which at a saddle can be a mere contact. Energies count from the surface before the step, with any arriving gas far away. An imaginary wavenumber is from DFT's curvature along a direction that the optimiser's model gave, so its size is roughly a lower limit. Stiff vibrations are the harmonic ones above 1300 cm⁻¹, of the atoms around the reacting bonds alone. A slab's gap and edges are those of the whole thin slab at its k-points, surface states and underside included, so they aren't the material's own. Where a molecule has no bound empty level, its LUMO is a state of its box. The dipole is the whole cell's, and is positive where its positive end is on top. Bader's charges are from VASP's smooth valence density, in basins that critic2 found, and in tests lay up to 0.23 e from those of our DFT code (about 6% of Si's, and 10% of H's). ", "in_order": [{"state": "the surface before the step", "is": "a minimum", "lengths_Å": {"Si74–O63": 1.64}, "bonded_neighbours_Å": {"O63": "Si48 1.63, Si74 1.64", "Si74": "O77 1.61, O78 1.62, O63 1.64, Cl100 2.04"}, "bader_charges_e": {"O63": -1.61, "Si74": 3.18}, "gap_eV": {"r²SCAN+rVV10": 6.3, "HSE06-D3(BJ)": 7.37}, "band_edges_from_the_vacuum_eV": {"r²SCAN+rVV10": {"highest_filled": -7.96, "lowest_empty": -1.66}, "HSE06-D3(BJ)": {"highest_filled": -8.89, "lowest_empty": -1.52}}, "dipole_e_Å": -0.28, "angles_deg": {"Si74–O63–Si48": 124}}, {"state": "the arriving gas", "is": "a molecule of HCl", "lengths_Å": {"Cl101–H102": 1.28}, "stiff_vibrations_per_cm": [2979], "bonded_neighbours_Å": {"Cl101": "H102 1.28", "H102": "Cl101 1.28"}, "bader_charges_e": {"Cl101": -0.3, "H102": 0.3}, "homo_lumo_gap_eV": {"r²SCAN+rVV10": 7.79, "HSE06-D3(BJ)": 8.3}}, {"state": "the adsorbed complex", "is": "a minimum off the path, the lowest that was found with the gas whole, which may lie at another site", "energy_eV": -0.46, "lengths_Å": {"Cl101–H102": 1.31, "H102–O90": 1.79, "Cl101–H93": 2.57}, "stiff_vibrations_per_cm": [2534], "bonded_neighbours_Å": {"O90": "H91 0.97, Si69 1.63", "H93": "O92 0.96", "Cl101": "H102 1.31", "H102": "Cl101 1.31"}, "bader_charges_e": {"O90": -1.45, "H93": 0.68, "Cl101": -0.41, "H102": 0.39, "sum over the atoms from the gas": -0.02}, "gap_eV": {"r²SCAN+rVV10": 6.28, "HSE06-D3(BJ)": 7.17}, "dipole_e_Å": -0.49}, {"state": "the path's start", "is": "a minimum", "energy_eV": -0.38, "lengths_Å": {"Si74–Cl101": 4.07, "O63–H102": 1.91, "Cl101–H102": 1.3, "Si74–O63": 1.66}}, {"state": "the saddle", "is": "a saddle", "energy_eV": 0.86, "lengths_Å": {"Si74–Cl101": 2.57, "O63–H102": 1.04, "Cl101–H102": 1.81, "Si74–O63": 1.81}, "angles_deg": {"H102–Cl101–Si74": 58, "O63–Si74–Cl101": 71, "Cl101–H102–O63": 132, "Si74–O63–H102": 99}, "stiff_vibrations_per_cm": [2526], "bonded_neighbours_Å": {"O63": "H102 1.04, Si48 1.69, Si74 1.81", "Si74": "O77 1.61, O78 1.64, O63 1.81, Cl100 2.06, Cl101 2.57", "Cl101": "Si74 2.57", "H102": "O63 1.04"}, "bader_charges_e": {"O63": -1.55, "Si74": 3.11, "Cl101": -0.68, "H102": 0.66, "sum over the atoms from the gas": -0.02}, "gap_eV": {"r²SCAN+rVV10": 5.45, "HSE06-D3(BJ)": 6.3}, "dipole_e_Å": -0.67}, {"state": "the path's end", "is": "a minimum", "energy_eV": -0.63, "lengths_Å": {"Si74–Cl101": 2.04, "O63–H102": 0.97, "Cl101–H102": 4.25, "Si74–O63": 4.27}, "stiff_vibrations_per_cm": [3765], "bonded_neighbours_Å": {"O63": "H102 0.97, Si48 1.62", "Si74": "O78 1.60, O77 1.61, Cl100 2.02, Cl101 2.04", "Cl101": "Si74 2.04", "H102": "O63 0.97"}, "bader_charges_e": {"O63": -1.49, "Si74": 3.11, "Cl101": -0.75, "H102": 0.69, "sum over the atoms from the gas": -0.06}, "gap_eV": {"r²SCAN+rVV10": 6.39, "HSE06-D3(BJ)": 7.35}, "dipole_e_Å": -0.28}]}, "structures": {"about": "Positions in Å of the reacting groups and the atoms that hold them, with the vacuum along +z. The minima and saddles are r²SCAN+rVV10's. The slab is periodic in its plane, so two bonded atoms may be printed a cell apart.", "the path's start": "Si48 7.59 2.43 12.01; O63 7.05 2.80 13.51; Si74 7.37 1.87 14.86; O77 6.22 0.75 14.89; O78 8.78 1.10 14.87; Cl100 7.12 2.97 16.53; Cl101 4.67 4.83 14.17; H102 5.58 3.99 13.82", "the saddle": "Si48 7.65 2.42 11.90; O63 7.03 2.76 13.43; Si74 7.30 1.93 15.03; O77 6.15 0.80 15.02; O78 8.62 1.08 14.57; Cl100 7.87 2.48 16.92; Cl101 5.43 3.68 15.28; H102 6.25 3.38 13.70", "the path's end": "Si48 7.51 2.57 11.95; O63 6.70 3.28 13.16; Si74 8.06 0.58 16.17; O77 6.93 0.34 15.04; O78 9.52 0.21 15.61; Cl100 7.69 -0.55 17.81; Cl101 8.00 2.53 16.75; H102 6.65 4.24 13.09"}, "run_times": ["search for the lowest product with the learned potential PET-MAD and D3(BJ) (102 atoms): 629 s on 16 vCPUs (AMD EPYC).", "search for the step's paths with the learned potential PET-MAD and D3(BJ) (102 atoms): 3,335 s on 16 vCPUs (AMD EPYC).", "starts for a second search with the learned potential PET-MAD and D3(BJ) (102 atoms): 502 s on 8 vCPUs (AMD EPYC).", "searches for saddles and their ends with a learned potential, and not DFT (102 atoms): 94 s on one shared H100.", "first guesses at the step's saddles with the learned potential PET-MAD and D3(BJ) (102 atoms): 584 s on 16 vCPUs (AMD EPYC).", "relaxations with a learned potential, and not DFT (102 atoms): 73 s on one shared H100.", "checks of the proposed structures with the learned potential PET-MAD and D3(BJ) (102 atoms): 39 s on 8 vCPUs (AMD EPYC).", "single points of a molecule or a capped cluster in HSE06-D3(BJ), ωB97M-V, r²SCAN+rVV10, in a triple-zeta basis, in PySCF, 5 runs (2 to 13 atoms): 6 to 98 s each on 8 vCPUs (AMD EPYC, Intel Xeon).", "CCSD(T) of a molecule or a capped cluster in a triple-zeta basis, with MP2 in a quadruple-zeta one, in PySCF, 2 runs (2 to 11 atoms): 8 to 99 s each on 8 vCPUs (AMD EPYC, Intel Xeon).", "CCSD(T) of a molecule or a capped cluster in a triple-zeta basis, with MP2 in a quadruple-zeta one, in PySCF, 3 runs (13 atoms): 193 to 433 s each on 16 vCPUs (AMD EPYC, Intel Xeon)."]}